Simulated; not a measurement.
{"material": "amorphous SiO₂/largely crystalline HfO₂ with an oxide layer of 50% Ce and 50% Yb, at 3.6×10¹⁴ cations/cm²", "family": "thinner and thicker dipole layers between amorphous silica and largely crystalline hafnia", "design": {"dopant": "Ce", "codopant": "Yb", "share": 50, "cations": 4}, "added_cations_1e14_per_cm2": {"Ce": 1.81, "Yb": 1.81}, "method": "Learned potentials made this structure. NEP89 quenched the two films, and PET-MAD relaxed them, and then, with every mass set to 25 u, melted the middle of the stack at 5000 K, held it at 3200 K for 4.5 ps, cooled it to 1400 K in 9 ps and then to 100 K, and relaxed it. r²SCAN in VASP at 420 eV (PAW, Γ point, dipole correction) then relaxed it for up to 12 steps, towards 0.12 eV/Å. Atoms tagged 0 stayed where the potentials put them, and those tagged 2 moved as one body. A threshold shift is the vacuum step of a blank, which is the same stack with a layer of HfO₂, less this stack's. The learned potential is poor for open 4f shells, so it melted Lu in place of Yb, and only the DFT relaxation tells the two apart. There Yb is trivalent, with its 4f electrons held in the core, so their levels are left out of the gap. Our DFT code has no PAW file of Eu, Gd or Yb with 4f in the core, so VASP calculated these cells. The undoped ones are our DFT code's. The blank's layer has as many cations as this one. What HSE06 adds to the blank is taken from a blank with eight. No cell was tested for whether bonds still join the silica to the hafnia.", "check_against_measurements": "At this dose the method failed its check. With La, Al and Y, mean shifts from the blank were 0.165 V off, where predicting no shift gives 0.166, though the three came out in the measured order. From the stack with no layer, which wasn't the check's zero, they were 0.05 V off. The measured values were interpolated or scaled from other doses, and the other elements and quantities are unchecked at this one. No measured shift was compared for Ce. No measured shift was compared for Yb.", "limits": "There is no silicon channel, gate metal or fixed charge, and the layer was put at the interface by hand. The potentials have no explicit long-range electrostatics. PET-MAD's energies favour large dipoles more than r²SCAN's do, so it probably exaggerates differences between layers. The slab's free faces can set its gap. The melt's height is fixed by an assumed volume for each oxide, which the added thickness mostly repeats.", "note": "This is one small glass. Its step scatters from glass to glass by 0.6 to 1.2 V, depending on the layer, so only the mean of many is a prediction. A state's shares are of its weight inside VASP's PAW spheres, and another division would give other shares.", "zero_of_the_shifts": "The blank only adds HfO₂ to HfO₂, which should shift nothing, yet its vacuum step lies 0.21 ± 0.05 V from that of the stack with no layer, for an unknown cause. So the zero of these shifts is unsure by about that much, and those from the blank were mostly more negative than the measured ones.", "threshold_shift_of_all_cells_V": {"mean": -0.228, "standard_error": 0.074, "cells": 122, "mean_from_the_stack_with_no_layer": -0.015}, "r2SCAN": {"vacuum_step_hafnia_less_silica_eV": -1.653, "slab_gap_eV": 1.498, "highest_filled_state_shares": {"O": 0.94, "Si": 0.01, "Hf": 0.01, "Ce": 0.03, "Yb": 0.0}, "lowest_empty_state_shares": {"O": 0.01, "Si": 0.0, "Hf": 0.0, "Ce": 0.98, "Yb": 0.0}, "threshold_shift_V": -0.23, "largest_force_left_eV_per_angstrom": 0.335, "dopants": {"Ce": {"effective_coordination_number": 4.79, "oxygen_bond_angstrom": 2.204, "share_of_its_oxygens_on_Si": 0.9, "share_of_its_oxygens_on_Hf": 0.4}, "Yb": {"effective_coordination_number": 5.18, "oxygen_bond_angstrom": 2.202, "share_of_its_oxygens_on_Si": 0.4, "share_of_its_oxygens_on_Hf": 0.8}}, "Si_O_Si_bridges": 37, "oxygens_on_one_Si": 22, "O_O_bonds": 0}, "structure_from_the_learned_potentials": {"cell_angstrom": [10.5, 10.5, 28.0], "elements": "O O Si O O O O Si O O O Si O O O Si O Si Si O O O O O O O Si O Si Si O O O Si O O Si O Si O Si O O O O Si O O Si O Si O O O O Si O O Si O O Si Si O O Si Si O Si Si O O O Hf O Hf O Hf Hf Hf Hf Hf O O O O O Hf O O O O O O O Hf O Hf O Hf O Hf O O Hf O Hf O Hf O O O Hf O O O O Hf O O O O O Hf O Hf Hf O O O Hf O Hf O O O O Hf O Hf O O O O O Ce Ce O O Yb O O O O Yb", "tags": "01110110011110011111010011011001010100000110011000001100011110110000110111122212122222121112121122212221112212111122212212121121121111112222212111111111111", "positions_angstrom": [[8.967, 6.445, 8.249], [1.868, 5.77, 11.276], [0.717, 1.984, 10.84], [5.107, 6.829, 9.731], [9.405, 0.626, 8.135], [8.191, 6.384, 12.839], [9.305, 5.29, 10.477], [9.169, 3.607, 6.38], [5.308, 5.463, 5.421], [6.036, 3.458, 14.764], [9.868, 7.116, 14.824], [8.353, 6.537, 14.443], [0.877, 4.736, 13.637], [7.286, 8.563, 8.013], [1.901, 3.538, 7.662], [2.517, 0.391, 12.449], [8.539, 10.412, 10.528], [2.035, 4.29, 9.08], [9.731, 10.352, 9.49], [2.649, 9.312, 9.548], [4.008, 9.13, 7.502], [3.606, 4.74, 9.24], [6.119, 5.39, 7.854], [0.86, 5.498, 8.922], [5.621, 9.338, 10.449], [9.656, 1.083, 17.121], [3.455, 10.267, 8.497], [5.901, 1.541, 16.721], [5.19, 7.88, 10.966], [6.698, 5.622, 6.302], [3.082, 10.198, 5.34], [0.608, 0.55, 10.016], [2.336, 0.606, 7.673], [9.58, 2.364, 16.202], [7.866, 4.524, 5.955], [1.598, 1.682, 12.165], [9.377, 0.523, 6.508], [7.292, 7.122, 5.946], [1.704, 3.716, 6.059], [3.676, 7.601, 5.206], [1.979, 0.696, 6.078], [3.829, 0.406, 11.542], [5.784, 7.382, 12.382], [3.804, 6.419, 7.386], [4.608, 0.813, 9.02], [5.274, 2.789, 16.001], [9.473, 3.809, 16.997], [8.884, 2.026, 6.056], [8.414, 7.812, 8.923], [9.402, 3.874, 7.965], [4.685, 5.792, 8.577], [0.396, 0.261, 5.931], [1.54, 3.169, 10.107], [3.63, 2.494, 15.82], [2.661, 4.949, 5.496], [9.754, 5.168, 8.87], [0.123, 4.007, 5.698], [0.474, 2.503, 15.348], [7.607, 3.556, 14.346], [3.52, 5.34, 13.343], [7.884, 7.448, 10.41], [7.172, 8.71, 6.379], [8.887, 6.595, 11.402], [6.258, 1.32, 11.195], [8.358, 9.813, 6.01], [4.127, 9.036, 5.885], [3.829, 6.07, 5.803], [2.122, 2.226, 5.502], [1.958, 5.616, 12.895], [5.134, 0.402, 10.567], [5.762, 9.239, 5.713], [9.83, 8.725, 9.094], [8.356, 2.334, 15.143], [5.742, 0.548, 18.514], [2.82, 10.268, 16.867], [3.886, 9.339, 21.259], [0.385, 5.457, 22.739], [2.134, 1.502, 22.362], [0.324, 8.49, 17.059], [7.382, 4.095, 21.269], [5.752, 5.3, 18.622], [2.135, 6.754, 22.367], [9.125, 5.505, 20.788], [7.387, 7.902, 22.794], [9.122, 0.254, 20.776], [0.384, 7.9, 22.79], [4.118, 8.005, 15.224], [0.384, 4.091, 21.264], [7.47, 1.413, 18.851], [2.901, 0.475, 14.01], [4.005, 1.725, 18.805], [5.637, 8.224, 20.978], [3.768, 4.651, 19.137], [2.133, 5.504, 20.784], [0.402, 4.413, 19.231], [9.11, 5.051, 18.575], [7.382, 2.65, 22.792], [7.384, 9.34, 21.259], [9.131, 2.978, 20.976], [4.075, 7.212, 13.457], [9.133, 8.224, 20.975], [0.383, 9.34, 21.261], [7.379, 0.208, 22.734], [1.695, 1.943, 17.639], [7.1, 8.074, 17.209], [9.274, 10.066, 13.31], [9.13, 1.504, 22.362], [5.632, 2.978, 20.978], [1.94, 1.058, 15.583], [5.636, 5.506, 20.786], [8.353, 4.942, 14.9], [7.578, 6.396, 18.184], [8.883, 0.104, 18.659], [10.164, 7.565, 11.784], [3.886, 0.205, 22.732], [2.136, 2.975, 20.973], [0.384, 2.648, 22.785], [0.144, 8.757, 13.549], [5.631, 0.255, 20.774], [3.885, 7.899, 22.79], [5.134, 4.022, 17.122], [2.134, 8.225, 20.975], [7.359, 4.163, 19.175], [5.636, 6.754, 22.372], [0.476, 9.717, 18.846], [2.407, 0.422, 18.742], [5.632, 1.5, 22.362], [7.284, 7.344, 15.331], [3.93, 9.572, 19.109], [0.376, 0.207, 22.732], [3.947, 8.518, 17.067], [5.724, 9.539, 17.064], [3.149, 3.334, 17.663], [2.054, 4.815, 16.893], [7.756, 3.285, 12.809], [1.547, 9.571, 12.277], [7.381, 5.458, 22.75], [9.133, 6.755, 22.371], [3.881, 2.647, 22.792], [3.884, 4.091, 21.266], [2.131, 0.252, 20.779], [5.16, 7.043, 17.822], [3.884, 5.457, 22.741], [3.638, 7.969, 11.562], [7.273, 9.361, 19.111], [8.201, 1.234, 12.166], [1.663, 7.812, 10.595], [1.891, 7.226, 13.415], [9.724, 2.38, 11.208], [0.342, 4.974, 15.592], [2.142, 7.766, 17.648], [8.895, 9.013, 17.217], [0.769, 9.577, 15.401], [10.35, 6.5, 17.577], [1.819, 5.946, 18.682]]}, "structure_after_r2SCAN": {"cell_angstrom": [10.5, 10.5, 28.0], "elements": "O O Si O O O O Si O O O Si O O O Si O Si Si O O O O O O O Si O Si Si O O O Si O O Si O Si O Si O O O O Si O O Si O Si O O O O Si O O Si O O Si Si O O Si Si O Si Si O O O Hf O Hf O Hf Hf Hf Hf Hf O O O O O Hf O O O O O O O Hf O Hf O Hf O Hf O O Hf O Hf O Hf O O O Hf O O O O Hf O O O O O Hf O Hf Hf O O O Hf O Hf O O O O Hf O Hf O O O O O Ce Ce O O Yb O O O O Yb", "tags": "01110110011110011111010011011001010100000110011000001100011110110000110111122212122222121112121122212221112212111122212212121121121111112222212111111111111", "positions_angstrom": [[8.967, 6.445, 8.249], [1.809, 5.722, 11.322], [0.718, 1.983, 10.88], [5.078, 6.834, 9.736], [9.405, 0.626, 8.135], [8.234, 6.272, 12.891], [9.307, 5.261, 10.477], [9.169, 3.607, 6.38], [5.308, 5.463, 5.421], [6.049, 3.188, 14.966], [9.828, 7.052, 14.914], [8.372, 6.318, 14.506], [0.851, 4.693, 13.739], [7.286, 8.563, 8.013], [1.901, 3.538, 7.662], [2.479, 0.299, 12.433], [8.525, 10.416, 10.522], [2.028, 4.277, 9.086], [9.729, 10.358, 9.494], [2.658, 9.301, 9.552], [4.008, 9.13, 7.502], [3.592, 4.75, 9.248], [6.119, 5.39, 7.854], [0.86, 5.498, 8.922], [5.603, 9.315, 10.478], [9.421, 0.579, 17.068], [3.455, 10.267, 8.497], [5.878, 1.122, 16.802], [5.164, 7.858, 10.99], [6.698, 5.622, 6.302], [3.082, 10.198, 5.34], [0.593, 0.563, 10.035], [2.336, 0.606, 7.673], [9.441, 1.886, 16.194], [7.866, 4.524, 5.955], [1.621, 1.64, 12.184], [9.377, 0.523, 6.508], [7.292, 7.122, 5.946], [1.704, 3.716, 6.059], [3.676, 7.601, 5.206], [1.979, 0.696, 6.078], [3.799, 0.352, 11.541], [5.771, 7.315, 12.391], [3.804, 6.419, 7.386], [4.608, 0.813, 9.02], [5.253, 2.392, 16.112], [9.299, 3.289, 17.047], [8.884, 2.026, 6.056], [8.414, 7.812, 8.923], [9.402, 3.874, 7.965], [4.685, 5.792, 8.577], [0.396, 0.261, 5.931], [1.531, 3.16, 10.12], [3.611, 2.073, 15.918], [2.661, 4.949, 5.496], [9.754, 5.168, 8.87], [0.123, 4.007, 5.698], [0.401, 2.078, 15.43], [7.564, 3.358, 14.394], [3.486, 5.246, 13.345], [7.893, 7.417, 10.42], [7.172, 8.71, 6.379], [8.87, 6.539, 11.42], [6.225, 1.289, 11.225], [8.358, 9.813, 6.01], [4.127, 9.036, 5.885], [3.829, 6.07, 5.803], [2.122, 2.226, 5.502], [1.916, 5.556, 12.945], [5.112, 0.381, 10.571], [5.762, 9.239, 5.713], [9.828, 8.726, 9.106], [8.349, 2.036, 14.994], [5.654, 0.109, 18.592], [2.806, 9.853, 16.902], [3.766, 8.868, 21.296], [0.264, 4.987, 22.776], [2.013, 1.032, 22.399], [0.128, 7.897, 16.812], [7.261, 3.624, 21.306], [5.647, 4.872, 18.705], [2.014, 6.284, 22.404], [9.004, 5.034, 20.824], [7.266, 7.432, 22.831], [9.002, -0.216, 20.813], [0.264, 7.43, 22.826], [4.108, 7.698, 15.291], [0.263, 3.621, 21.301], [7.392, 0.899, 18.944], [2.828, 0.23, 14.008], [3.887, 1.218, 18.889], [5.516, 7.754, 21.015], [3.656, 4.189, 19.21], [2.013, 5.033, 20.82], [0.266, 3.991, 19.276], [8.977, 4.562, 18.588], [7.261, 2.179, 22.828], [7.263, 8.87, 21.296], [9.01, 2.508, 21.012], [4.071, 7.094, 13.466], [9.013, 7.754, 21.012], [0.262, 8.869, 21.297], [7.258, -0.263, 22.77], [1.599, 1.459, 17.694], [6.966, 7.639, 17.324], [9.291, 9.994, 13.329], [9.009, 1.033, 22.398], [5.512, 2.507, 21.014], [1.901, 0.621, 15.654], [5.515, 5.036, 20.822], [8.408, 4.707, 14.941], [7.46, 5.927, 18.228], [8.818, -0.401, 18.688], [10.148, 7.502, 11.809], [3.765, -0.266, 22.769], [2.015, 2.504, 21.009], [0.264, 2.177, 22.821], [0.115, 8.671, 13.52], [5.511, -0.216, 20.81], [3.764, 7.429, 22.826], [5.067, 3.567, 17.273], [2.014, 7.754, 21.012], [7.243, 3.71, 19.23], [5.515, 6.283, 22.409], [0.362, 9.31, 18.929], [2.237, -0.104, 18.779], [5.511, 1.03, 22.399], [7.243, 7.013, 15.418], [3.75, 9.05, 19.172], [0.255, -0.264, 22.769], [3.823, 8.079, 17.152], [5.604, 9.094, 17.19], [3.109, 2.814, 17.782], [2.001, 4.292, 17.001], [7.581, 3.236, 12.833], [1.468, 9.508, 12.218], [7.26, 4.987, 22.786], [9.012, 6.284, 22.408], [3.76, 2.176, 22.828], [3.764, 3.621, 21.303], [2.011, -0.218, 20.816], [5.036, 6.592, 17.88], [3.763, 4.986, 22.778], [3.616, 7.94, 11.606], [7.194, 8.872, 19.165], [8.18, 1.202, 12.18], [1.662, 7.766, 10.598], [1.885, 7.17, 13.431], [9.74, 2.384, 11.303], [0.34, 4.361, 15.7], [1.945, 7.324, 17.556], [8.822, 8.49, 17.306], [0.722, 9.308, 15.431], [10.23, 5.918, 17.465], [1.709, 5.492, 18.7]]}, "run_times": ["melt and quench of 2 cells with the learned potential PET-MAD, 64 runs (155 atoms): 1,972 to 4,486 s each on 4 vCPUs (AMD EPYC, Intel Xeon).", "r²SCAN relaxation in VASP, 128 runs (155 atoms): 1,279 to 12,850 s each on 16 vCPUs (AMD EPYC, Intel Xeon).", "HSE06 single point in VASP, 4 runs (155 atoms): 1,274 to 2,523 s each on 16 vCPUs (AMD EPYC, Intel Xeon)."]}